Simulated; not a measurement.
{"formula": "La2MnZn3Ge4", "space_group": "P-4m2", "property": "Bader charges", "method": {"name": "r²SCAN, with Bader's analysis of the density", "program": "our DFT code", "known_error": "In our tests on over 100 crystals, our DFT code's and VASP's mean charges of an element differed by 0.01 e in the median, and by about 0.3 e at most, in perchlorates, where our DFT code's match a calculation with all the electrons."}, "notes": ["Sites are numbered by element in the order of the structure's list, and are given only where an element's atoms differ by 0.05 e or more.", "A Bader charge is not an oxidation state: in a salt it's usually smaller, and in an alloy it also counts how the atoms share the space.", "Our own script averages the atoms' charges, and gives any maximum of the density on a bond between two like atoms of a non-metal or metalloid to those atoms.", "Electrons between the atoms, as in an electride, count as an atom's unless the density has a maximum there.", "The remaining notes are on the crystal's structure and ground state.", "r²SCAN can give a metal moments that are too large, or that the real one lacks, and can choose the wrong order."], "caution": "The crystal's structure or ground state is in some doubt; see the notes after the results.", "structure": {"cell": {"a": 4.399, "c": 10.26}, "sites": [["La", "2g", 0, 0.5, 0.2601], ["Mn", "1a", 0, 0, 0], ["Zn", "1b", 0.5, 0.5, 0], ["Zn", "2g", 0, 0.5, 0.6253], ["Ge", "1c", 0.5, 0.5, 0.5], ["Ge", "1d", 0, 0, 0.5], ["Ge", "2g", 0, 0.5, 0.8662]], "relaxed_in": "r²SCAN", "starting_structure": "a calculated one from the Alexandria database"}, "values": {"mean_charges_e": {"La": 1.51, "Mn": 0.48, "Zn": 0.03, "Ge": -0.89}, "charges_of_unlike_sites_e": {"Zn1": 0.09, "Zn2": -0.01, "Ge1": -0.66, "Ge2": -0.66, "Ge3": -1.12}, "mean_basin_volumes_Å3": {"La": 22.9, "Mn": 15.2, "Zn": 15.5, "Ge": 22.8}}, "ground_state": {"method": "r²SCAN", "program": "our DFT code", "energy_above_hull_meV_per_atom": 38, "magnetic_order": "antiferromagnetic"}, "notes_on_the_results": {"notes": ["The remaining notes are on the crystal's structure and ground state.", "Against the structure on which the magnetic orders were first compared, the lowest one's relaxation strains the crystal by up to 1.9%."]}, "run_times": {"this_property": ["Our DFT code, r²SCAN single point with Bader charges (20 atoms, 256 k-points, spin-polarised): 47 s on 16 vCPUs (AMD EPYC)."]}}